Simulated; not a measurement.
{"formula": "In3GaF6", "space_group": "Fmmm", "property": "Bader charges", "method": {"name": "r²SCAN, with Bader's analysis of the density", "program": "our DFT code", "known_error": "In our tests on over 100 crystals, our DFT code's and VASP's mean charges of an element differed by 0.01 e in the median, and by about 0.3 e at most, in perchlorates, where our DFT code's match a calculation with all the electrons."}, "notes": ["A Bader charge is not an oxidation state: in a salt it's usually smaller, and in an alloy it also counts how the atoms share the space.", "Our own script averages the atoms' charges, and gives any maximum of the density on a bond between two like atoms of a non-metal or metalloid to those atoms.", "The remaining notes are on the crystal's structure and ground state.", "The gap of a halide in r²SCAN is typically 25 to 35% too narrow, by our tests."], "structure": {"cell": {"a": 7.45, "b": 8.954, "c": 10.651}, "sites": [["In", "4a", 0, 0, 0], ["In", "8f", 0.25, 0.25, 0.25], ["Ga", "4b", 0, 0, 0.5], ["F", "8h", 0, 0.2887, 0], ["F", "16n", 0.1813, 0, 0.3739]], "relaxed_in": "r²SCAN", "starting_structure": "a calculated one from the Alexandria database"}, "values": {"mean_charges_e": {"In": 0.92, "Ga": 2.18, "F": -0.82}, "mean_basin_volumes_Å3": {"In": 27.8, "Ga": 6.5, "F": 14.6}}, "ground_state": {"method": "r²SCAN", "program": "our DFT code", "energy_above_hull_meV_per_atom": 96, "magnetic_order": "none"}, "run_times": {"this_property": ["Our DFT code, r²SCAN single point with Bader charges (10 atoms, 200 k-points): 12 s on 4 vCPUs (AMD EPYC)."]}}